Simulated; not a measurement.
{"material": "amorphous SiO₂/largely crystalline HfO₂ with an oxide layer of 75% Ce and 25% Sc", "family": "dipole layers between amorphous silica and largely crystalline hafnia", "design": {"dopant": "Ce", "codopant": "Sc", "share": 25}, "added_cations_1e14_per_cm2": {"Ce": 5.44, "Sc": 1.81}, "method": "Learned potentials made this structure. NEP89 quenched the two films, and PET-MAD relaxed them, and then, with every mass set to 25 u, melted the middle of the stack at 5000 K, held it at 3200 K for 4.5 ps, cooled it to 1400 K in 9 ps and then to 100 K, and relaxed it. r²SCAN at 500 eV (PAW, Γ point, dipole correction) then relaxed it for up to 12 steps, towards 0.12 eV/Å. Atoms tagged 0 stayed where the potentials put them, and those tagged 2 moved as one body. The undoped stacks' and crystalline oxides' values were calculated beforehand in the DFT code, with the same PAW files. A threshold shift is the vacuum step of a blank, which is the same stack with a layer of HfO₂, less this stack's.", "check_against_measurements": "This method missed its check: for six elements, differences between mean shifts were 0.32 V off, where 0.25 was allowed and predicting no change gives 0.44. That supports a large change's direction, and not its size. The other quantities are unchecked. No measured shift was compared for Ce. Measured with Sc alone, in other stacks: −0.05 V for a whole film of its oxide, with fixed charge taken out (Adachi et al., ECS Transactions 11(4), 157, 2007).", "limits": "There is no silicon channel, gate metal or fixed charge, and the layer was put at the interface by hand. The potentials have no explicit long-range electrostatics. PET-MAD's energies favour large dipoles more than r²SCAN's do, so it probably exaggerates differences between layers. The slab's free faces can set its gap. The melt's height is fixed by an assumed volume for each oxide, which the added thickness mostly repeats.", "note": "This is one small glass. Its step scatters from glass to glass by 0.6 to 1.2 V, depending on the layer, so only the mean of many is a prediction. A state's shares are as the DFT code divides it among the atoms, and another division would give other shares.", "zero_of_the_shifts": "The blank only adds HfO₂ to HfO₂, which should shift nothing, yet its vacuum step lies 0.26 ± 0.05 V from that of the stack with no layer, for an unknown cause. So the zero of these shifts is unsure by about that much, and those from the blank were mostly more negative than the measured ones.", "threshold_shift_of_all_cells_V": {"mean": -0.376, "standard_error": 0.057, "cells": 125, "mean_from_the_stack_with_no_layer": -0.111}, "r2SCAN": {"vacuum_step_hafnia_less_silica_eV": -1.119, "slab_gap_eV": 0.822, "highest_filled_state_shares": {"O": 0.95, "Si": 0.0, "Hf": 0.05, "Ce": 0.0, "Sc": 0.0}, "lowest_empty_state_shares": {"O": 0.03, "Si": 0.0, "Hf": 0.0, "Ce": 0.97, "Sc": 0.0}, "threshold_shift_V": 0.029, "largest_force_left_eV_per_angstrom": 0.113, "dopants": {"Ce": {"effective_coordination_number": 5.17, "oxygen_bond_angstrom": 2.256, "share_of_its_oxygens_on_Si": 0.32, "share_of_its_oxygens_on_Hf": 0.68}, "Sc": {"effective_coordination_number": 5.71, "oxygen_bond_angstrom": 2.12, "share_of_its_oxygens_on_Si": 0.58, "share_of_its_oxygens_on_Hf": 0.5}}, "Si_O_Si_bridges": 43, "oxygens_on_one_Si": 10, "O_O_bonds": 0}, "structure_from_the_learned_potentials": {"cell_angstrom": [10.5, 10.5, 29.0], "elements": "O O O Si O O Si Si O O O O O O Si O O Si Si O O O Si O O Si Si Si Si O O O Si Si O O O O O O O O O Si O Si O O O O O O Si Si Si O Si O Si O Si O O Si O Si Si O O O O O O O Hf Hf O O O Hf O O O Hf O Hf Hf O O O O Hf O Hf O O Hf O Hf O Hf O O Hf O Hf O O O O O O Hf O O O O Hf Hf Hf O O O O O Hf O Hf O O O Hf Hf Hf O O Hf O Hf O O O O O O Ce O O O Ce Sc Ce O O Sc O O Ce Ce O Ce O O O O O O", "tags": "01010100010011000111100111110000001010000111001100110011100000001111001121211112211112222111111121111222212212222111221122211112121121122122112111111111111111111111111", "positions_angstrom": [[1.491, 1.993, 8.719], [2.338, 4.363, 10.108], [9.067, 2.102, 5.213], [4.563, 9.413, 11.662], [9.126, 8.83, 7.37], [4.091, 5.399, 11.935], [10.117, 4.784, 8.094], [3.852, 3.66, 6.382], [1.049, 8.034, 7.437], [3.975, 0.405, 11.89], [8.272, 7.332, 5.37], [5.706, 0.946, 7.94], [7.184, 2.417, 9.248], [0.291, 10.169, 8.812], [5.2, 6.271, 6.996], [8.322, 10.027, 5.175], [3.523, 3.583, 7.942], [0.602, 0.99, 9.661], [4.329, 4.379, 13.226], [7.012, 4.039, 20.007], [8.258, 0.704, 12.36], [2.605, 4.09, 5.469], [10.39, 8.672, 8.373], [1.225, 0.618, 11.094], [9.137, 6.45, 12.002], [6.804, 3.24, 10.557], [7.518, 10.067, 11.505], [9.739, 3.28, 10.76], [1.323, 4.971, 5.844], [8.034, 4.657, 5.566], [4.728, 7.453, 5.99], [4.507, 6.543, 8.444], [7.152, 0.854, 8.691], [3.943, 8.838, 6.286], [2.766, 7.05, 10.098], [4.949, 4.838, 6.292], [10.01, 4.511, 9.695], [9.481, 3.463, 7.39], [6.614, 1.457, 5.494], [8.233, 0.871, 7.472], [0.058, 4.29, 5.104], [7.198, 10.368, 9.922], [3.407, 4.759, 14.547], [3.824, 7.848, 9.129], [1.112, 4.947, 7.472], [1.286, 8.006, 5.825], [9.756, 1.867, 9.958], [3.742, 2.214, 10.099], [4.82, 10.1, 5.86], [6.773, 6.34, 7.257], [6.379, 4.764, 10.578], [10.138, 7.764, 9.708], [9.26, 3.594, 5.773], [5.319, 1.043, 6.349], [2.698, 3.049, 9.2], [3.811, 8.407, 12.658], [4.296, 1.944, 11.571], [9.29, 6.03, 7.455], [9.034, 8.709, 5.746], [0.013, 8.662, 5.096], [8.076, 6.075, 6.374], [2.578, 8.879, 5.436], [1.52, 6.485, 5.347], [8.101, 0.973, 5.849], [4.614, 8.839, 10.152], [2.738, 5.673, 11.008], [9.706, 7.807, 11.307], [1.655, 5.913, 12.172], [3.565, 8.89, 7.865], [4.25, 2.17, 5.953], [1.535, 9.598, 14.335], [6.111, 9.565, 12.217], [6.864, 5.32, 23.197], [2.706, 1.021, 19.507], [4.152, 5.557, 23.297], [2.962, 9.2, 19.183], [1.622, 1.681, 14.282], [5.512, 2.091, 18.556], [3.227, 7.47, 14.98], [4.269, 1.654, 23.336], [8.176, 0.205, 23.339], [4.372, 10.133, 15.285], [2.748, 3.984, 20.081], [7.955, 5.844, 19.302], [1.556, 2.544, 17.704], [6.934, 7.247, 22.511], [1.37, 3.513, 21.728], [5.23, 7.27, 23.73], [10.45, 3.437, 23.316], [8.266, 4.197, 18.023], [9.691, 2.157, 18.612], [2.568, 0.39, 15.58], [9.306, 1.031, 14.764], [3.353, 6.024, 16.364], [9.899, 10.045, 17.459], [1.041, 9.73, 19.791], [9.526, 9.027, 23.132], [4.891, 9.7, 18.363], [3.854, 5.768, 19.604], [6.668, 1.415, 15.248], [8.99, 6.603, 14.455], [7.992, 8.005, 23.904], [8.279, 6.13, 21.366], [9.142, 5.056, 22.891], [5.659, 1.903, 21.904], [0.712, 0.807, 18.544], [2.683, 2.063, 22.255], [4.862, 5.344, 21.482], [2.458, 7.041, 20.302], [2.298, 4.969, 22.734], [2.947, 10.446, 23.496], [8.451, 8.96, 21.422], [6.354, 3.825, 21.749], [8.523, 4.635, 13.846], [3.347, 9.515, 21.152], [0.089, 5.07, 21.352], [10.225, 6.716, 23.377], [4.142, 8.884, 22.966], [5.528, 0.647, 16.928], [7.71, 2.344, 18.934], [4.599, 3.604, 23.811], [5.46, 10.464, 23.457], [7.987, 3.244, 22.795], [3.691, 2.938, 12.705], [6.586, 9.286, 16.292], [5.866, 7.925, 17.856], [3.803, 1.715, 16.665], [9.353, 1.749, 22.674], [5.868, 6.429, 19.291], [0.174, 0.299, 23.284], [0.482, 6.422, 14.302], [3.474, 2.644, 18.507], [6.796, 0.064, 21.831], [8.467, 10.307, 16.093], [1.468, 5.97, 16.998], [2.845, 7.297, 23.192], [1.656, 0.167, 21.763], [3.698, 7.402, 18.154], [1.262, 6.774, 21.985], [5.767, 8.718, 21.563], [0.314, 1.764, 21.154], [3.915, 4.662, 17.871], [0.804, 8.743, 22.1], [7.983, 1.41, 20.797], [7.014, 7.02, 13.701], [0.359, 0.423, 13.064], [5.917, 4.264, 13.467], [0.332, 8.535, 12.23], [8.232, 3.416, 11.436], [10.108, 7.662, 17.407], [7.283, 5.477, 12.306], [7.726, 2.498, 13.903], [5.387, 6.821, 16.264], [0.058, 3.697, 15.482], [1.836, 7.72, 13.427], [8.412, 8.767, 11.369], [7.871, 7.612, 18.243], [10.454, 4.22, 17.522], [5.303, 8.213, 14.512], [0.171, 3.152, 12.072], [1.029, 4.246, 13.804], [2.043, 10.046, 17.357], [9.946, 6.129, 18.9], [9.123, 8.475, 15.416], [7.502, 0.831, 17.618], [5.916, 2.223, 11.533], [9.236, 6.042, 16.338]]}, "structure_after_r2SCAN": {"cell_angstrom": [10.5, 10.5, 29.0], "elements": "O O O Si O O Si Si O O O O O O Si O O Si Si O O O Si O O Si Si Si Si O O O Si Si O O O O O O O O O Si O Si O O O O O O Si Si Si O Si O Si O Si O O Si O Si Si O O O O O O O Hf Hf O O O Hf O O O Hf O Hf Hf O O O O Hf O Hf O O Hf O Hf O Hf O O Hf O Hf O O O O O O Hf O O O O Hf Hf Hf O O O O O Hf O Hf O O O Hf Hf Hf O O Hf O Hf O O O O O O Ce O O O Ce Sc Ce O O Sc O O Ce Ce O Ce O O O O O O", "tags": "01010100010011000111100111110000001010000111001100110011100000001111001121211112211112222111111121111222212212222111221122211112121121122122112111111111111111111111111", "positions_angstrom": [[1.491, 1.993, 8.719], [2.336, 4.336, 10.095], [9.067, 2.102, 5.213], [4.576, 9.39, 11.608], [9.126, 8.83, 7.37], [4.12, 5.385, 11.867], [10.117, 4.784, 8.094], [3.852, 3.66, 6.382], [1.049, 8.034, 7.437], [3.98, 0.369, 11.842], [8.272, 7.332, 5.37], [5.706, 0.946, 7.94], [7.209, 2.42, 9.204], [0.285, 10.16, 8.825], [5.2, 6.271, 6.996], [8.322, 10.027, 5.175], [3.523, 3.583, 7.942], [0.612, 0.99, 9.647], [4.358, 4.328, 13.119], [7.002, 3.888, 19.764], [8.26, 0.7, 12.307], [2.605, 4.09, 5.469], [10.39, 8.672, 8.373], [1.287, 0.631, 11.054], [9.154, 6.426, 11.948], [6.779, 3.217, 10.5], [7.524, 10.047, 11.476], [9.718, 3.266, 10.743], [1.323, 4.971, 5.844], [8.034, 4.657, 5.566], [4.728, 7.453, 5.99], [4.507, 6.543, 8.444], [7.152, 0.854, 8.691], [3.943, 8.838, 6.286], [2.756, 7.046, 10.072], [4.949, 4.838, 6.292], [10.008, 4.498, 9.696], [9.481, 3.463, 7.39], [6.614, 1.457, 5.494], [8.233, 0.871, 7.472], [0.058, 4.29, 5.104], [7.208, 10.348, 9.901], [3.45, 4.696, 14.44], [3.821, 7.843, 9.11], [1.112, 4.947, 7.472], [1.286, 8.006, 5.825], [9.756, 1.84, 9.969], [3.752, 2.166, 10.031], [4.82, 10.1, 5.86], [6.773, 6.34, 7.257], [6.341, 4.734, 10.481], [10.12, 7.728, 9.668], [9.26, 3.594, 5.773], [5.319, 1.043, 6.349], [2.7, 3.033, 9.181], [3.809, 8.368, 12.568], [4.299, 1.899, 11.498], [9.29, 6.03, 7.455], [9.034, 8.709, 5.746], [0.013, 8.662, 5.096], [8.076, 6.075, 6.374], [2.578, 8.879, 5.436], [1.52, 6.485, 5.347], [8.101, 0.973, 5.849], [4.658, 8.814, 10.108], [2.755, 5.657, 10.959], [9.715, 7.788, 11.258], [1.681, 5.871, 12.132], [3.565, 8.89, 7.865], [4.25, 2.17, 5.953], [1.549, 9.582, 14.224], [6.118, 9.541, 12.182], [6.855, 5.119, 22.948], [2.696, 0.898, 19.303], [4.143, 5.356, 23.048], [2.976, 9.075, 18.93], [1.628, 1.674, 14.146], [5.509, 1.959, 18.366], [3.227, 7.402, 14.874], [4.26, 1.453, 23.087], [8.167, 0.004, 23.09], [4.365, 10.071, 15.125], [2.716, 3.826, 19.824], [7.939, 5.691, 19.074], [1.569, 2.354, 17.425], [6.925, 7.046, 22.261], [1.361, 3.312, 21.478], [5.222, 7.069, 23.48], [10.441, 3.236, 23.067], [8.27, 4.076, 17.784], [9.708, 2.08, 18.415], [2.586, 0.392, 15.439], [9.356, 1.021, 14.66], [3.4, 5.937, 16.225], [9.903, 9.957, 17.26], [1.057, 9.548, 19.535], [9.518, 8.827, 22.883], [4.909, 9.582, 18.161], [3.857, 5.61, 19.403], [6.745, 1.301, 15.118], [8.987, 6.597, 14.29], [7.984, 7.804, 23.654], [8.27, 5.929, 21.116], [9.133, 4.856, 22.641], [5.65, 1.703, 21.654], [0.704, 0.7, 18.379], [2.674, 1.863, 22.005], [4.854, 5.143, 21.233], [2.423, 6.829, 20.047], [2.289, 4.769, 22.484], [2.938, 10.245, 23.247], [8.442, 8.76, 21.172], [6.345, 3.625, 21.499], [8.463, 4.627, 13.746], [3.346, 9.331, 20.896], [0.071, 4.854, 21.083], [10.216, 6.516, 23.127], [4.133, 8.683, 22.717], [5.542, 0.541, 16.755], [7.724, 2.211, 18.729], [4.59, 3.404, 23.562], [5.451, 10.264, 23.207], [7.978, 3.043, 22.546], [3.687, 2.908, 12.61], [6.59, 9.174, 16.105], [5.896, 7.815, 17.678], [3.872, 1.681, 16.432], [9.345, 1.548, 22.424], [5.878, 6.293, 19.074], [0.166, 0.098, 23.034], [0.484, 6.4, 14.208], [3.481, 2.512, 18.298], [6.787, -0.137, 21.581], [8.464, 10.25, 15.908], [1.488, 5.731, 16.775], [2.836, 7.096, 22.943], [1.647, -0.033, 21.514], [3.709, 7.273, 17.936], [1.253, 6.574, 21.736], [5.758, 8.517, 21.314], [0.307, 1.552, 20.869], [3.948, 4.522, 17.668], [0.795, 8.543, 21.85], [7.98, 1.238, 20.553], [6.987, 6.977, 13.532], [0.353, 0.382, 12.977], [5.941, 4.192, 13.352], [0.362, 8.516, 12.141], [8.197, 3.414, 11.386], [10.085, 7.589, 17.265], [7.255, 5.449, 12.185], [7.81, 2.513, 13.832], [5.438, 6.71, 16.085], [-0.082, 3.606, 15.282], [1.853, 7.699, 13.352], [8.432, 8.755, 11.374], [7.889, 7.513, 18.055], [10.481, 4.104, 17.365], [5.309, 8.161, 14.391], [0.112, 3.137, 12.076], [1.079, 4.219, 13.753], [2.071, 9.958, 17.156], [9.942, 5.996, 18.695], [9.097, 8.453, 15.181], [7.508, 0.675, 17.476], [5.915, 2.175, 11.455], [9.227, 6.014, 16.17]]}, "run_times": ["melt and quench of 2 cells with the learned potential PET-MAD, 64 runs (167 atoms): 2,553 to 7,236 s each on 4 vCPUs (AMD EPYC, Intel Xeon).", "r²SCAN relaxation, 128 runs (167 atoms): 514 to 8,829 s each on 16 vCPUs (AMD EPYC, Intel Xeon).", "HSE06 single point, 4 runs (167 atoms): 463 to 1,348 s each on 16 vCPUs (AMD EPYC, Intel Xeon)."]}